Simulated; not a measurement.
{"material": "R3m NiS(11-20) on Fm-3m ZrB₁₂(100)", "family": "joints between two conductors", "design": {"substrate": "ZrB12", "film": "NiS", "fit": 1}, "method": "One abrupt interface between two stoichiometric slabs in vacuum, at 0 K, with the film strained to the substrate. Indices are on the axes of each space group's standard setting. Each crystal was relaxed beforehand in r²SCAN+rVV10 in VASP. The learned potential PET-MAD ranked its faces and endings, and with D3 chose the arrangement, and but for magnetic metals and some other magnets set the film's thinning and inner displacements and each slab's far face, which DFT holds as they are. r²SCAN+rVV10 in our DFT code (PAW, 480 eV, dipole correction) relaxed up to 6 Å on each side of the interface, and the same atoms of each slab alone, for up to three pairs of endings. The values are those of the pair with the highest work of separation less the cost of its two cuts, which is the potential's less what the bare slabs gain in DFT.", "check_against_measurements": {"summary": "The works were compared with published values for 30 pairs. The 6 pairs of solid elements, whose values rest on estimated surface energies, were 0.27 J/m² off (root mean square), but the 24 of a metal on a carbide, nitride or boride, mostly measured as liquid drops and then raised by 28% (the median by which the solid metals' calculated surface energies exceed their liquids' measured surface tensions), were 1.3 J/m² too high on average, and their differences hardly beat predicting none (1.15 against 1.26 J/m²). The work functions of 41 faces, nearly all of elements, were 0.31 eV off, and 0.11 eV too low on average. Works between other compounds, and the distance, are unchecked. About a fifth of the library was added after this comparison: most of its magnets, ordered alloys and semimetals, every crystal of over 24 atoms, and those with Pr, Nd or a noble gas.", "properties": {"work of separation": {"bar": "missed, with an error in a change of 1.18 J/m², against a bar of 0.45 and 1.44 for predicting no change", "least_change_taken_as_resolved": "1.45 J/m²"}, "contact potential": {"bar": "missed, with an error in a change of 0.41 eV, against a bar of 0.30 and 0.82 for predicting no change", "least_change_taken_as_resolved": "0.45 eV"}}}, "warnings": ["Nothing tests how far the two crystals would react in time, or whether this interface could be grown. Other faces, endings or oxygen contents can give very different values."], "substrate": {"formula": "ZrB12", "space_group": "Fm-3m", "lattice_lengths_A": [7.388, 7.388, 7.388], "face": "(100)", "cells_in_the_ending": 1, "outer_planes_before_relaxing": "ZrB₄, B₄ at 1.3 Å, B₄ at 2.4 Å", "on_the_relaxed_bare_face": "each element's outermost atom lies at a depth of 0.0 Å for B and 0.4 Å for Zr", "bare_work_function_eV": 3.96}, "film": {"formula": "NiS", "space_group": "R3m", "lattice_lengths_A": [9.471, 9.471, 3.118], "face": "(11-20)", "cells_in_the_ending": 1, "outer_planes_before_relaxing": "NiS, Ni at 1.2 Å, S at 1.6 Å", "on_the_relaxed_bare_face": "each element's outermost atom lies at a depth of 0.0 Å for S and 0.8 Å for Ni", "note": "The lattice lengths are the unstrained crystal's, and the bare levels the strained film's.", "bare_work_function_eV": 5.33}, "fit": "5 cells of NiS(11-20) on 3 of ZrB₁₂(100), with [1-105] along [001], in 81.9 Å² and 207 atoms; the film is strained by +0.5% and −4.5% in the plane and +1.6% along its normal", "values": {"work_of_separation_J_per_m2": 2.53, "shortest_distance_across_A": 1.91, "contact_potential_eV": 1.37}, "standard_errors": {"work_of_separation_J_per_m2": 0.03, "contact_potential_eV": 0.18, "shortest_distance_across_A": 0.01}, "definitions": {"work_of_separation_J_per_m2": "The energy to part the interface into two relaxed slabs, with the film still strained.", "shortest_distance_across_A": "The shortest distance between an atom of the substrate and one of the film.", "contact_potential_eV": "The film's work function less the substrate's, on the bare faces that join.", "standard_errors": "Rough allowances for tied endings, a field in a slab, charge in r²SCAN's bands or a semimetal's gap on the k-mesh. They aren't statistical, and leave out the method's own error."}, "search": ["the learned potential PET-MAD, with D3's dispersion, relaxed 48 placings of 6 pairs of endings, and has a work of separation of 2.52 J/m² for this one", "ZrB₁₂ ends, before relaxing and in one cell of its face, in ZrB₄, B₄ at 1.3 Å, B₄ at 2.4 Å", "NiS ends, before relaxing and in one cell of its face, in NiS, Ni at 1.2 Å, S at 1.6 Å"], "other_endings": ["in the same DFT with NiS ending in Ni, S at 0.3 Å, S at 1.9 Å, Ni at 2.2 Å, which ranks 0.03 J/m² behind: contact potential +1.74 eV and work of separation 2.47 J/m², with a bare work function of 5.70 eV for NiS and S–B nearest across (its joined cell's furthest atom, of Ni, moved 0.96 Å; less sure, for a rearranged bare slab)", "in the same DFT with NiS ending in S, Ni at 0.3 Å, NiS at 1.6 Å, Ni at 2.8 Å, which ranks 0.40 J/m² behind: contact potential +1.43 eV and work of separation 2.17 J/m², with a bare work function of 5.39 eV for NiS and S–B nearest across (its joined cell's furthest atom, of S, moved 1.13 Å)", "another pair of endings ties with the first, in this ranking or in the potential's alone, so its values could have come first"], "bonding": "shortest distance across 1.91 Å (S–B, the film's atom first); contacts within 1.17 times their covalent radii and 0.7 Å of both atoms' shortest: S–B 3.7 per nm² at 1.91–1.96 Å, Ni–B 14.7 per nm² at 1.93–2.28 Å, S–Zr 2.4 per nm² at 2.59–2.61 Å, Ni–Zr 1.2 per nm² at 3.03 Å", "structure": {"cell_A": [[5.224, 5.224, 0.0], [-10.448, 5.224, 0.0], [0.0, 0.0, 38.4]], "symbols": "B B B B B B B B Zr B B B B B B B B B B B B Zr B B B B B B B B B B B B Zr B B B B B B B B B B B B Zr B B B B B B B B B B B B Zr B B B B B B B B B B B B Zr B B B B B B B B B B B B Zr B B B B B B B B B B B B Zr B B B B B B B B B B B B Zr B B B B Ni S S Ni Ni S Ni S S Ni Ni S Ni S S Ni Ni S Ni S S Ni Ni S Ni S S Ni Ni S Ni S S Ni Ni S Ni S S Ni Ni S Ni S S Ni Ni S Ni S S Ni Ni S Ni S S Ni Ni S Ni S S Ni Ni S Ni S S Ni Ni S Ni S S Ni Ni S Ni S S Ni Ni S Ni S S Ni Ni S", "substrate_atoms": 117, "positions_from_the_learned_potential_A": [[-4.23, 6.22, 7.02], [-6.21, 4.23, 7.02], [-4.63, 9.86, 7.08], [-0.59, 5.82, 7.09], [-3.26, 7.18, 7.86], [-1.96, 8.49, 7.87], [-3.64, 8.87, 8.06], [-1.58, 6.81, 8.07], [-5.22, 5.22, 9.52], [-4.37, 7.81, 9.28], [-0.85, 7.86, 9.28], [-2.64, 6.07, 9.28], [-7.82, 4.38, 9.28], [-6.94, 3.51, 10.54], [-3.51, 6.94, 10.54], [-1.74, 6.96, 10.55], [-3.48, 8.71, 10.56], [-6.11, 4.34, 11.76], [-4.34, 6.11, 11.76], [-0.89, 6.11, 11.76], [-4.34, 9.56, 11.76], [-2.63, 7.82, 13.1], [-1.78, 5.2, 12.99], [-3.46, 5.22, 13.0], [-5.18, 8.68, 13.02], [-5.23, 7.0, 13.01], [-4.34, 6.11, 14.24], [-6.12, 4.35, 14.24], [-4.34, 9.56, 14.34], [-0.9, 6.08, 14.2], [-3.52, 6.95, 15.46], [-6.97, 3.49, 15.41], [-3.5, 8.76, 15.63], [-1.73, 6.95, 15.36], [-5.09, 5.23, 16.45], [-4.52, 7.79, 16.67], [-0.95, 7.82, 16.64], [-2.48, 6.15, 16.68], [-7.39, 3.82, 17.01], [-9.45, 6.22, 7.02], [-6.21, 9.45, 7.02], [0.59, 4.64, 7.08], [-5.81, 5.82, 7.09], [-8.49, 7.18, 7.86], [3.27, 3.27, 7.87], [1.58, 3.64, 8.06], [-6.8, 6.81, 8.07], [-5.22, 10.45, 9.52], [0.85, 2.58, 9.28], [-6.07, 7.86, 9.28], [-7.87, 6.07, 9.28], [2.63, 4.38, 9.28], [3.51, 3.51, 10.54], [-8.73, 6.94, 10.54], [-6.96, 6.96, 10.55], [1.74, 3.48, 10.56], [4.34, 4.34, 11.76], [0.89, 0.89, 11.76], [-6.11, 6.11, 11.76], [0.89, 4.34, 11.76], [2.61, 2.62, 13.07], [-7.02, 5.23, 13.0], [-8.7, 5.23, 13.05], [0.03, 3.45, 13.02], [0.05, 1.76, 13.03], [-9.56, 6.1, 14.37], [4.31, 4.35, 14.19], [0.86, 4.34, 14.32], [-6.13, 6.11, 14.25], [-8.76, 6.9, 15.68], [3.43, 3.49, 15.33], [1.63, 3.52, 15.61], [-6.99, 6.97, 15.43], [5.03, 5.17, 16.45], [0.68, 2.53, 16.84], [-6.22, 7.93, 16.64], [-7.37, 6.59, 17.03], [2.77, 4.27, 16.71], [1.0, 6.22, 7.02], [-0.99, 4.23, 7.02], [-4.63, 4.64, 7.08], [-0.59, 0.59, 7.09], [-3.26, 1.96, 7.86], [-1.96, 3.27, 7.87], [-3.64, 3.64, 8.06], [-1.58, 1.58, 8.07], [0.0, 5.22, 9.52], [-4.37, 2.58, 9.28], [-0.85, 2.64, 9.28], [2.58, 6.07, 9.28], [-2.59, 4.38, 9.28], [-1.71, 3.51, 10.54], [1.72, 6.94, 10.54], [-1.74, 1.74, 10.55], [-3.48, 3.48, 10.56], [-0.89, 4.34, 11.76], [0.89, 6.11, 11.76], [-0.89, 0.89, 11.76], [-4.34, 4.34, 11.76], [-2.62, 2.62, 13.13], [3.43, 5.24, 12.99], [1.75, 5.22, 13.04], [-5.22, 3.45, 13.0], [0.02, 6.99, 13.01], [0.87, 6.12, 14.3], [-0.9, 4.31, 14.25], [-4.34, 4.34, 14.24], [-0.91, 0.9, 14.23], [1.67, 6.92, 15.58], [-1.73, 3.48, 15.49], [-3.52, 3.54, 15.48], [-1.78, 1.73, 15.44], [-0.06, 5.29, 16.47], [-4.5, 2.73, 16.68], [-1.06, 2.45, 16.87], [2.73, 6.02, 16.7], [-2.52, 4.47, 16.66], [-7.98, 5.0, 30.68], [1.19, 1.32, 31.38], [-6.67, 3.5, 29.73], [-4.97, 8.4, 29.37], [-7.1, 5.13, 28.07], [-9.22, 4.8, 28.03], [-5.04, 8.37, 26.81], [-6.62, 3.71, 26.45], [-9.23, 5.8, 24.88], [-7.64, 4.17, 24.53], [-4.49, 9.37, 23.26], [-1.38, 7.88, 23.25], [-7.64, 4.18, 21.99], [-9.24, 5.79, 21.7], [-6.6, 3.73, 20.04], [-5.09, 8.38, 19.71], [-7.22, 5.18, 18.38], [-9.31, 4.83, 18.64], [2.47, 6.05, 30.68], [-4.03, 2.36, 31.38], [3.78, 4.54, 29.73], [0.25, 4.22, 29.37], [-1.88, 0.95, 28.07], [1.23, 5.84, 28.03], [0.18, 4.2, 26.81], [3.83, 4.75, 26.45], [1.22, 6.84, 24.88], [2.8, 5.21, 24.53], [0.73, 5.21, 23.27], [-6.6, 8.94, 23.24], [2.8, 5.22, 21.99], [1.19, 6.85, 21.67], [3.77, 4.76, 19.99], [0.13, 4.24, 19.69], [-1.93, 1.24, 18.56], [1.2, 5.84, 18.69], [-2.76, 7.09, 30.68], [-4.03, 8.63, 31.38], [-1.44, 5.59, 29.73], [-4.97, 5.27, 29.37], [-1.88, 7.22, 28.07], [-4.0, 6.89, 28.03], [-5.04, 5.24, 26.81], [-1.4, 5.8, 26.45], [-4.01, 7.89, 24.88], [-2.42, 6.26, 24.53], [-4.49, 6.24, 23.23], [-1.38, 4.77, 23.25], [-2.43, 6.26, 21.95], [-3.99, 7.88, 21.62], [-1.5, 5.8, 19.92], [-5.05, 5.2, 19.54], [-1.94, 7.37, 18.32], [-4.01, 7.0, 18.36], [2.47, 2.91, 30.68], [1.19, 4.45, 31.38], [-6.67, 6.63, 29.73], [0.25, 1.09, 29.37], [-7.1, 8.26, 28.07], [1.23, 2.71, 28.03], [0.18, 1.06, 26.81], [-6.62, 6.84, 26.45], [1.22, 3.71, 24.88], [-7.64, 7.3, 24.53], [0.73, 2.08, 23.28], [-6.59, 5.8, 23.26], [-7.64, 7.3, 22.0], [1.23, 3.71, 21.67], [-6.59, 6.83, 20.04], [0.14, 1.08, 19.79], [-7.16, 8.27, 18.37], [1.23, 2.69, 18.64], [-2.76, 3.96, 30.68], [-4.03, 5.5, 31.38], [-1.44, 2.45, 29.73], [0.25, 7.36, 29.37], [-1.88, 4.08, 28.07], [-4.0, 3.75, 28.03], [0.18, 7.33, 26.81], [-1.4, 2.66, 26.45], [-4.01, 4.75, 24.88], [-2.42, 3.12, 24.53], [-4.51, 3.13, 23.27], [-1.38, 1.62, 23.27], [-2.45, 3.14, 22.03], [-4.01, 4.75, 21.58], [-1.33, 2.69, 20.21], [0.09, 7.35, 19.73], [-1.87, 3.75, 18.38], [-3.96, 3.54, 18.34]], "relaxed_positions_A": [[-4.23, 6.22, 7.02], [-6.21, 4.23, 7.02], [-4.63, 9.86, 7.08], [-0.59, 5.82, 7.09], [-3.26, 7.18, 7.86], [-1.96, 8.49, 7.87], [-3.64, 8.87, 8.06], [-1.58, 6.81, 8.07], [-5.22, 5.22, 9.52], [-4.37, 7.81, 9.28], [-0.85, 7.86, 9.28], [-2.64, 6.07, 9.28], [-7.82, 4.38, 9.28], [-6.94, 3.51, 10.54], [-3.51, 6.94, 10.54], [-1.74, 6.96, 10.55], [-3.48, 8.71, 10.56], [-6.11, 4.34, 11.76], [-4.34, 6.11, 11.76], [-0.89, 6.11, 11.76], [-4.34, 9.56, 11.76], [-2.63, 7.79, 12.95], [-1.79, 5.19, 12.99], [-3.47, 5.22, 13.0], [-5.17, 8.69, 13.03], [-5.23, 7.0, 13.01], [-4.36, 6.12, 14.25], [-6.15, 4.35, 14.24], [-4.35, 9.57, 14.37], [-0.9, 6.09, 14.2], [-3.55, 6.94, 15.47], [-7.01, 3.48, 15.38], [-3.54, 8.77, 15.69], [-1.75, 6.94, 15.34], [-5.14, 5.22, 16.47], [-4.55, 7.81, 16.69], [-0.98, 7.84, 16.64], [-2.52, 6.14, 16.67], [-7.42, 3.82, 17.0], [-9.45, 6.22, 7.02], [-6.21, 9.45, 7.02], [0.59, 4.64, 7.08], [-5.81, 5.82, 7.09], [-8.49, 7.18, 7.86], [3.27, 3.27, 7.87], [1.58, 3.64, 8.06], [-6.8, 6.81, 8.07], [-5.22, 10.45, 9.52], [0.85, 2.58, 9.28], [-6.07, 7.86, 9.28], [-7.87, 6.07, 9.28], [2.63, 4.38, 9.28], [3.51, 3.51, 10.54], [-8.73, 6.94, 10.54], [-6.96, 6.96, 10.55], [1.74, 3.48, 10.56], [4.34, 4.34, 11.76], [0.89, 0.89, 11.76], [-6.11, 6.11, 11.76], [0.89, 4.34, 11.76], [2.65, 2.61, 12.89], [-7.03, 5.23, 13.0], [-8.71, 5.24, 13.06], [0.05, 3.46, 13.04], [0.08, 1.76, 13.04], [-9.56, 6.11, 14.39], [4.3, 4.34, 14.21], [0.84, 4.35, 14.36], [-6.15, 6.12, 14.24], [-8.79, 6.9, 15.73], [3.39, 3.5, 15.33], [1.58, 3.58, 15.7], [-7.02, 6.98, 15.42], [5.04, 5.16, 16.5], [0.63, 2.52, 16.86], [-6.27, 7.91, 16.65], [-7.41, 6.58, 17.02], [2.78, 4.31, 16.73], [1.0, 6.22, 7.02], [-0.99, 4.23, 7.02], [-4.63, 4.64, 7.08], [-0.59, 0.59, 7.09], [-3.26, 1.96, 7.86], [-1.96, 3.27, 7.87], [-3.64, 3.64, 8.06], [-1.58, 1.58, 8.07], [0.0, 5.22, 9.52], [-4.37, 2.58, 9.28], [-0.85, 2.64, 9.28], [2.58, 6.07, 9.28], [-2.59, 4.38, 9.28], [-1.71, 3.51, 10.54], [1.72, 6.94, 10.54], [-1.74, 1.74, 10.55], [-3.48, 3.48, 10.56], [-0.89, 4.34, 11.76], [0.89, 6.11, 11.76], [-0.89, 0.89, 11.76], [-4.34, 4.34, 11.76], [-2.62, 2.65, 13.01], [3.42, 5.24, 12.98], [1.74, 5.21, 13.05], [-5.22, 3.45, 13.0], [0.03, 6.99, 13.01], [0.87, 6.13, 14.32], [-0.92, 4.3, 14.26], [-4.35, 4.34, 14.25], [-0.91, 0.9, 14.22], [1.66, 6.94, 15.61], [-1.75, 3.46, 15.48], [-3.55, 3.56, 15.52], [-1.78, 1.74, 15.4], [-0.12, 5.35, 16.52], [-4.52, 2.73, 16.71], [-1.1, 2.39, 16.86], [2.78, 6.06, 16.69], [-2.52, 4.47, 16.65], [-8.02, 4.99, 30.71], [1.15, 1.3, 31.41], [-6.71, 3.48, 29.77], [-5.01, 8.39, 29.4], [-7.14, 5.11, 28.11], [-9.26, 4.78, 28.07], [-5.08, 8.36, 26.84], [-6.66, 3.69, 26.49], [-9.27, 5.79, 24.91], [-7.68, 4.15, 24.56], [-4.52, 9.37, 23.3], [-1.41, 7.88, 23.28], [-7.67, 4.16, 22.01], [-9.27, 5.77, 21.73], [-6.62, 3.72, 20.08], [-5.11, 8.36, 19.77], [-7.26, 5.17, 18.38], [-9.34, 4.82, 18.72], [2.43, 6.03, 30.71], [-4.07, 2.35, 31.41], [3.74, 4.53, 29.77], [0.21, 4.21, 29.4], [-1.92, 0.93, 28.11], [1.19, 5.83, 28.07], [0.14, 4.18, 26.84], [3.79, 4.74, 26.49], [1.18, 6.83, 24.91], [2.77, 5.2, 24.56], [0.69, 5.2, 23.31], [-6.62, 8.93, 23.28], [2.76, 5.21, 22.03], [1.15, 6.82, 21.72], [3.76, 4.76, 20.04], [0.1, 4.2, 19.76], [-1.94, 1.19, 18.61], [1.17, 5.8, 18.75], [-2.8, 7.08, 30.71], [-4.07, 8.62, 31.41], [-1.48, 5.57, 29.77], [-5.01, 5.25, 29.4], [-1.92, 7.2, 28.11], [-4.04, 6.87, 28.07], [-5.08, 5.23, 26.84], [-1.43, 5.78, 26.49], [-4.04, 7.88, 24.91], [-2.46, 6.24, 24.56], [-4.52, 6.24, 23.28], [-1.41, 4.76, 23.27], [-2.47, 6.24, 21.98], [-4.03, 7.86, 21.66], [-1.52, 5.76, 19.93], [-5.11, 5.22, 19.5], [-1.95, 7.37, 18.36], [-4.04, 7.0, 18.39], [2.43, 2.9, 30.71], [1.15, 4.44, 31.41], [-6.71, 6.62, 29.77], [0.21, 1.07, 29.4], [-7.14, 8.25, 28.11], [1.19, 2.69, 28.07], [0.14, 1.05, 26.84], [-6.66, 6.83, 26.49], [1.18, 3.7, 24.91], [-7.68, 7.29, 24.56], [0.71, 2.08, 23.32], [-6.62, 5.79, 23.3], [-7.67, 7.28, 22.02], [1.18, 3.69, 21.71], [-6.61, 6.83, 20.07], [0.11, 1.07, 19.86], [-7.18, 8.28, 18.43], [1.2, 2.67, 18.68], [-2.8, 3.94, 30.71], [-4.07, 5.48, 31.41], [-1.48, 2.44, 29.77], [0.21, 7.34, 29.4], [-1.92, 4.07, 28.11], [-4.04, 3.74, 28.07], [0.14, 7.32, 26.84], [-1.43, 2.65, 26.49], [-4.04, 4.74, 24.91], [-2.46, 3.11, 24.56], [-4.53, 3.12, 23.31], [-1.4, 1.61, 23.31], [-2.48, 3.12, 22.07], [-4.04, 4.72, 21.62], [-1.37, 2.66, 20.25], [0.06, 7.3, 19.79], [-1.88, 3.76, 18.42], [-4.0, 3.49, 18.43]], "largest_force_eV_per_A": 0.045}, "run_times": ["structure search with the learned potential PET-MAD and D3 (207 atoms): 590 s on 16 vCPUs (AMD EPYC).", "r²SCAN+rVV10 relaxation of a slab in our DFT code, 7 runs (90 to 207 atoms): 95 to 452 s each on 16 vCPUs (AMD EPYC, Intel Xeon).", "r²SCAN+rVV10 single point of a slab in our DFT code, 3 runs (207 atoms): 218 to 447 s each on 60 vCPUs (Intel Xeon).", "r²SCAN+rVV10 single point of a slab in our DFT code, 4 runs (90 to 117 atoms): 84 to 207 s each on 16 vCPUs (AMD EPYC)."]}